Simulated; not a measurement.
{"formula": "MgTiRhAl", "space_group": "F-43m", "property": "band gap", "method": {"name": "HSE06, without phonons or spin–orbit coupling, but for the values that name the coupling", "program": "dft"}, "values": {"band_gap_eV": 1.1, "gap_type": "indirect", "valence_top_at": "L", "conduction_bottom_at": "X", "least_direct_gap_eV": 1.84, "least_direct_gap_at": "L", "band_gap_with_spin_orbit_eV": 1.09}, "structure": {"cell": {"a": 6.227}, "sites": [["Mg", "4a", 0, 0, 0], ["Ti", "4c", 0.25, 0.25, 0.25], ["Rh", "4b", 0.5, 0.5, 0.5], ["Al", "4d", 0.75, 0.75, 0.75]], "relaxed_in": "r²SCAN", "starting_structure": "a calculated one from the Open Quantum Materials Database"}, "ground_state": {"method": "r²SCAN", "program": "dft", "energy_above_hull_meV_per_atom": 64, "band_gap_eV": 0.87, "magnetic_order": "none"}, "notes_on_the_results": {"notes": ["The gap with spin–orbit coupling is HSE06's, less the 0.01 eV that the coupling takes from the gap in r²SCAN on this structure."], "on_the_method": {"known_error": "In our tests on 13 compounds of Ru, Rh or Os without moments, to which it gave under 2.3 eV, HSE06's gap was always wider than the measured one, by 0.35 eV on average."}}, "run_times": {"this_property": ["HSE06 single point with band energies (4 atoms, 6×6×6 k-mesh, bands at 2 k-points): 20 s on 16 vCPUs (AMD EPYC).", "r²SCAN+SOC single point with band energies (4 atoms, 6×6×6 k-mesh, with a search for the band edges over many further k-points): 15 s on 4 vCPUs (AMD EPYC).", "Together these used 6.3 vCPU-minutes.", "Of these, the runs added for a study of the band edges with spin–orbit coupling (methods run: r²SCAN+SOC) used 60 vCPU-seconds.", "A calculation may also rest on runs that weren't added for it."]}}